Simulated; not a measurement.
{"formula": "LaZn", "space_group": "Cmcm", "property": "plasma frequency and Fermi velocity", "method": {"name": "r²SCAN", "program": "The DFT code and BoltzTraP2 26.3.1", "known_error": "In our tests on 28 metals, its plasma frequencies missed the measured ones by 13% in the median and were mostly too high, most of all in the magnets Fe and FeSn, at 1.7 and 2.6 times the measured."}, "notes": ["BoltzTraP2 interpolated the bands from 840 irreducible k-points. The sums over the Fermi surface are at 300 K, without spin–orbit coupling. The plasma frequency is Drude's, unscreened. All electrons are taken to have one mean free path λ, which isn't calculated. Correlations that make electrons heavier are left out.", "These are the figures of the magnetic order that is given, and can change much with that order."], "caution": "The crystal's structure or ground state is in some doubt; see the notes after the results.", "values": {"plasma_frequency_eV": 3.45, "rms_fermi_velocity_1e5_m_per_s": 3.65, "resistivity_times_mean_free_path_1e-16_ohm_m2": 16.0, "lowest_plasma_frequency_eV": 2.57, "highest_plasma_frequency_eV": 4.14, "resistivity_times_mean_free_path_along_best_axis_1e-16_ohm_m2": 11.4, "resistivity_times_mean_free_path_along_worst_axis_1e-16_ohm_m2": 29.8, "spin_polarisation_of_current_percent": -12}, "structure": {"cell": {"a": 3.829, "b": 12.353, "c": 4.553}, "sites": [["La", "4c", 0, 0.1508, 0.25], ["Zn", "4c", 0, 0.4405, 0.25]], "relaxed_in": "r²SCAN", "starting_structure": "a calculated one from the Alexandria database"}, "ground_state": {"method": "r²SCAN", "program": "dft", "energy_above_hull_meV_per_atom": 41, "magnetic_order": "ferromagnetic", "kind_of_order_is_decided_in_this_method": false}, "notes_on_the_results": {"notes": ["The plasma frequency is 4.14 eV along a, 3.46 along c and 2.57 along b, with a root mean square of 3.45.", "The resistivity times λ is 11.4 × 10⁻¹⁶ Ω m² along a, 15.1 along c and 29.8 along b, with a harmonic mean of 16.0.", "The mean plasma frequency is 2.29 eV for the majority spin and 2.58 eV for the minority spin, which add in squares. In these sums the two spins have 0.47 and 0.45 states per eV and atom, with root-mean-square velocities of 3.39 and 3.90 × 10⁵ m/s. With one relaxation time, the current's spin polarisation is 12%, in favour of the minority spin.", "The remaining notes are on the crystal's structure and ground state.", "The crystal lies 41 meV per atom above another structure of this formula, a measured one (COD 9008827) in space group Pm-3m.", "The magnetic order is undecided, since the lowest states are too close to rank with confidence. DFT often gives a metal weak moments that the real one lacks, so this one's may not be real."]}, "run_times": {"this_property": ["r²SCAN single point with band energies, 5 runs (4 atoms, 1,944 k-points, spin-polarised): from 18 s (bands at 132 k-points) to 67 s (bands at 320 k-points) on 16 vCPUs, summing to 2.7 min.", "BoltzTraP2, band interpolation and Boltzmann transport, 3 runs (4 atoms): from 8 s (10 bands, 132 irreducible k-points) to 12 s (11 bands, 840 irreducible k-points) on 4 vCPUs (AMD EPYC), summing to 31 s.", "Together these used 45 vCPU-minutes."]}}